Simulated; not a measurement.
{"formula": "Ti2Sn3", "space_group": "Cmce", "property": "orbital make-up of the electronic states", "method": {"name": "r²SCAN, with Löwdin's projections of the states", "program": "our DFT code", "known_error": "In our tests on 61 crystals, our DFT code and VASP agreed within 0.05 eV on a centre and 1 point on a share nine times in ten, but another choice of orbitals often changes a share by 10 to 60% of itself, and typically moves a centre by 0.1 eV, or by 0.3 for an early metal's d and 0.7 for a metal's p."}, "notes": ["Our DFT code projects the states on free atoms' orbitals, made orthogonal by Löwdin's method, and our own script averages over energy, so counts and shares are approximate.", "A shell's centre is the mean energy of the middle 80% of its filled states, over all its element's atoms, and its marks are the means around their 10% and 90% points. Its count includes its share of the bonds, so a formally empty shell has one too.", "Energies are from the Fermi level, and states are counted down to −17 eV. A shell may have gaps between its marks, so its centre is a mean and needn't be a level. Weight in a distant band can pull a mark far out, and the centre too.", "Densities of states are of both spins, and are converged to about 5%, except beside narrow peaks and in dips. Those at the Fermi level are averaged over about 0.1 eV, so beside a steep edge they take in its tail.", "The rest of the states lies in shells that aren't named, such as most elements' outer s, or in no orbital, as between the atoms. Most metals' empty p shells aren't projected on, so their neighbours' counts and shares take in part of that weight.", "These states are calculated without spin–orbit coupling, which would split Sn 5p."], "structure": {"cell": {"a": 5.967, "b": 19.99, "c": 7.022}, "sites": [["Ti", "8e", 0.25, 0.1631, 0.25], ["Ti", "8f", 0, 0.0807, 0.5472], ["Sn", "8e", 0.25, 0.0202, 0.25], ["Sn", "8f", 0, 0.1213, 0.9263], ["Sn", "8f", 0, 0.2244, 0.5713]], "relaxed_in": "r²SCAN", "starting_structure": "a measured one from the Crystallography Open Database"}, "values": {"filled_shells": {"Ti 3d": {"electrons_per_atom": 3.0, "centre_eV": -1.39, "lower_mark_eV": -4.4, "upper_mark_eV": -0.3}, "Sn 5s": {"electrons_per_atom": 1.5, "centre_eV": -7.39, "lower_mark_eV": -10.0, "upper_mark_eV": -3.2}, "Sn 5p": {"electrons_per_atom": 2.7, "centre_eV": -3.09, "lower_mark_eV": -7.5, "upper_mark_eV": -0.9}}, "states_at_the_fermi_level_per_eV_per_atom": 0.39, "mean_states_per_eV_per_atom_in_ranges_from_the_fermi_level": {"−1.5 to 0 eV": 0.77, "−0.3 to 0 eV": 0.5, "0 to 0.3 eV": 0.34, "0 to 1.5 eV": 0.71}, "shares_at_the_fermi_level_percent": {"Ti 3d": 71, "Sn 5p": 23, "Sn 5s": 2, "the rest": 4}, "states_at_the_fermi_level_per_eV_per_atom_of_its_element": {"Ti 3d": 0.7, "Sn 5s": 0.016, "Sn 5p": 0.15}}, "ground_state": {"method": "r²SCAN", "program": "our DFT code", "energy_above_hull_meV_per_atom": 0, "magnetic_order": "none"}, "notes_on_the_results": {"notes": ["Within 1.5 eV of the Fermi level the density of states, per eV and atom and averaged over about 0.1 eV, is highest (1.34) at the upper end of that range. Within 1.5 eV of the Fermi level it is lowest (0.31) at +0.10 eV."]}, "run_times": {"this_property": ["Our DFT code, r²SCAN single point with density of states (20 atoms, 180 k-points, 1,440-point k-mesh for the density of states): 2.0 min on 16 vCPUs (AMD EPYC)."]}}